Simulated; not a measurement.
{"formula": "HgSe", "space_group": "P6_3mc", "property": "surface energy and work function", "of": {"face": "(1 1 -2 0)", "termination": "HgSe, with HgSe at 2.17 Å beneath it as cut"}, "method": {"name": "r²SCAN+rVV10 on a slab", "program": "dft", "known_error": "In our r²SCAN tests, work functions were 0.2 eV too low on average and up to 0.7 (37 faces of 16 crystals), and five elements' mean surface energies within 21% of measurement; compounds' are untested."}, "notes": ["The surface stress is rough: in our test on one face of a metal, it went from 0.8 to 1.9 N/m with the mesh and the thickness.", "The cut breaks 7.5 Hg–Se (2.66 Å) bonds per nm², for the two new faces together.", "The slab is bare and stoichiometric. A learned potential (PET-OMat) chose its cut and starting positions, from which r²SCAN+rVV10 relaxed it. A reconstruction may have been missed, and no other thickness was tried.", "The values leave out spin–orbit coupling."], "caution": "Some of these results are doubtful; see the notes after them.", "structure": {"cell": {"a": 4.343, "c": 7.109}, "sites": [["Hg", "2b", "1/3", "2/3", 0], ["Se", "2b", "1/3", "2/3", 0.3753]], "relaxed_in": "r²SCAN+rVV10", "starting_structure": "a calculated one from the Open Quantum Materials Database", "slab": {"atoms": 28, "thickness_A": 15.2, "surface_cell": {"a": 7.11, "b": 7.52, "gamma": 90.0}}}, "values": {"surface_energy_J_per_m2": 0.27, "work_function_eV": null, "tensile_surface_stress_averaged_over_directions_N_per_m": 0.3, "outer_atoms_move_out_from_slab_middle_A": {"Hg": -0.54, "Se": 0.19}}, "ground_state": {"method": "r²SCAN+rVV10", "program": "dft", "energy_above_hull_meV_per_atom": 29, "magnetic_order": "none"}, "notes_on_the_results": {"notes": ["The crystal has next to no gap, but the slab has one of 0.47 eV, and its Fermi level is taken at the middle of that. So its levels are unreliable, and aren't given as values.", "The atoms of so soft a crystal can stay where the learned potential left them, with forces under the limit, so the outer atoms' moves are unsure.", "The remaining notes are on the crystal's structure and ground state.", "The crystal lies 29 meV per atom above another structure of this formula, one from the Materials Project in space group P3_221.", "The ground state's bands, in r²SCAN+rVV10, touch or overlap only slightly, and that functional can close a real gap."]}, "run_times": {"this_property": ["The learned potential PET-OMat, first guess at the structure, which DFT may not use (4 atoms): 7 s on 4 vCPUs (AMD EPYC).", "The learned potential PET-OMat, screening and relaxations of candidate slabs, 3 runs (at most 112 atoms): from 24 s (1 face) to 2.3 min (12 faces) on 16 vCPUs (AMD EPYC), summing to 3.4 min.", "r²SCAN+rVV10 relaxation in a fixed cell, 4 runs (cell with vacuum): from 27 s (16 atoms, 54 k-points, 6 steps) to 1.9 min (32 atoms, 24 k-points, 6 steps) on 16 vCPUs (AMD EPYC), summing to 4.8 min.", "r²SCAN+rVV10 single point, 5 runs: from 40 s (4 atoms, 1,840 k-points) to 1.8 min (16 atoms, 104 k-points, cell with vacuum) on 16 vCPUs, summing to 5.2 min.", "r²SCAN+rVV10 single point, 2 runs (4 atoms): 2.0 min (1,872 k-points) and 3.2 min (1,920 k-points) on 4 vCPUs (Intel Xeon).", "r²SCAN+rVV10 single point with band energies, 4 runs (cell with vacuum): from 69 s (16 atoms, 104 k-points, bands at 26 k-points) to 2.5 min (28 atoms, 64 k-points, bands at 16 k-points) on 16 vCPUs, summing to 6.9 min.", "Together these used 5.8 vCPU-hours.", "These runs were for 4 cuts of its faces together."]}}